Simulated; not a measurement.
{"capacitor": "A film of polar (Pca2₁) Hf₀.₅Zr₀.₅O₂ (001), 8 cation planes thick, at the polar bulk's lattice, between Mo(110) electrodes, with 1/2 O removed and 1/2 F added for each outermost cation at the top face", "model": "It's a periodic stack at 0 K, which starts as one domain with abrupt, coherent interfaces, though the search may move their outermost anions. One slab of the electrode joins the film's top to the next image's bottom, which shorts the capacitor. The cell's area is 79.2 Å², each plane has 6 of the film's cations, and the electrodes are strained onto it. The alloy is one ordered arrangement, with the same composition in every layer, so its gap can differ from a random alloy's. Unless a change is named, the film starts stoichiometric, with each face ending in half of a plane of O, one for each outermost cation. Polarisation is counted from the cubic fluorite's, with every O kept between its two planes of cations.", "method": "Plane-wave PAW DFT in VASP 6.6.1 at 520 eV, with 2 irreducible k-points, Gaussian smearing of 0.15 eV and no spin. For each face the learned potential PET-MAD proposed structures, from a basin-hopping search of the registry and the outermost atoms' places, at one orientation of the electrode. Where it found several low ones, they were ranked by three DFT steps each, in a film of 6 cation planes whose middle was held as in the bulk. The whole stack's atoms and its third cell vector were then relaxed in r²SCAN+rVV10, with PET-MAD proposing the steps. Every other method is a single point on that structure. A barrier is the distance from the Fermi level to the film's band edge, extrapolated to its outermost cations along the straight line of the electrostatic potential at its middle's atoms, whose slope is the field. In a polar (001) fluorite that line is fitted with a tail from each face, which falls to 31% a plane, so its field is the one that the middle would have without the faces' distortions. r²SCAN+rVV10's edges are those of a crystal that repeats the film's middle, on a Γ-centred mesh and without spin–orbit coupling. Each other method's edges are those, moved by its difference from r²SCAN+rVV10 in the bulk. r²SCAN+rVV10, PBEsol, LDA and RPBE, whose gaps are too small, are each self-consistent in the whole stack, as is TASK, whose gap is wider. The values with HSE06's edges keep r²SCAN+rVV10's potential and Fermi level in the stack. The polarisation is the Berry phase of the crystal that repeats the middle, and the displacement field adds the electrons' response to the film's field, by PBEsol's optical permittivity. A layer's offset is null where it lacks a fifth or more of the bulk's anions. A contact is a pair within 1.2 times the sum of its covalent radii, and isn't a bond where anions lie between two metals.", "known_errors": "These ideal interfaces miss our marks against measured ones, which are rough, oxidised and full of defects. Our 52 barriers with HSE06's edges are a mean of 0.6 eV (28%) off, counting three that we couldn't calculate as wholly wrong, and their changes between electrodes 0.47 eV (94%), with 71% of signs right. In GaN the Fermi level always came out too near the valence band, by up to 1.2 eV. In our own tests, HSE06 in the whole stack differed from its edges alone by a mean of 0.15 eV, and by up to 0.7 (25%). An electrode twice as thick moved two stacks' barriers by up to 0.07 eV (3%), and Quantum ESPRESSO matched VASP's PBEsol barriers to a mean of 0.01 eV (under 1%). The barriers' changes on switching also miss our mark. Eight are a mean of 0.7 eV (130%) from measured ones, which is worse than guessing no change. SrRuO₃'s screening length on BaTiO₃ is 2.1 and 3.4 times two measured ones. An electrode twice as thick moved two stacks' changes by 0.05 eV (14 and 10%). The four built-in voltages that we checked against measurements were a mean of 1.3 V (about 190%) off, and two had the wrong sign. These energies have no measured values to be checked against. Faces of nearly the same energy can have very different barriers, and the search can miss a lower one. Between HfO₂, Hf₀.₅Zr₀.₅O₂ and ZrO₂ on one electrode, beyond the usual shift between those films, 30% of the barriers differed by over 0.25 eV (14% of their mean), and the worst by 2.5 eV, which can reverse the change on switching. So such a difference may come from the face that was found, and not from the film or electrode.", "numerical_checks": {"polarised_upwards": "The relaxation took 5 DFT points, and left a largest force of 0.021 eV/Å. With the faces' tails fitted, r²SCAN+rVV10's voltage across the film, as the top's barrier less the bottom's, is 0.06 V, where a plain line gives -0.13. A single point with spin ended with no moment over 0.05 µB. A finer k-mesh moves PBEsol's barriers by up to 0.023 eV (0.6% of its gap), and the voltage across the film from 0.051 to 0.043 V (by 16%).", "polarised_downwards": "The relaxation took 11 DFT points, and left a largest force of 0.017 eV/Å. With the faces' tails fitted, r²SCAN+rVV10's voltage across the film, as the top's barrier less the bottom's, is -0.02 V, where a plain line gives 0.12. A single point with spin ended with no moment over 0.05 µB. A finer k-mesh moves PBEsol's barriers by up to 0.015 eV (0.4% of its gap), and the voltage across the film from -0.033 to -0.051 V (by 54%)."}, "the_film's_bulk": {"lattice": "stress-free", "atoms_in_its_cell": 12, "that_cell's_r²SCAN+rVV10_edges_A": [5.245, 5.035, 5.057], "angles_deg": [90.0, 90.0, 90.0], "gaps_eV": {"r²SCAN+rVV10": 4.59, "PBEsol": 4.03, "LDA": 3.97, "RPBE": 4.14, "TASK": 5.33, "HSE06": 5.75}, "the_polar_phase's_r²SCAN+rVV10_polarisation_across_the_film_uC_per_cm2": 54.7, "its_PBEsol_optical_permittivity": 5.22}, "the_electrodes": {"crystal": "bcc Mo", "face": "Mo(110)", "r²SCAN+rVV10_bulk_a_b_c_A": [3.14, 3.14, 3.14], "principal_strains_to_fit_the_film_percent": [2.6, 0.7], "atomic_planes": 5, "atoms_in_its_first_plane": {"Mo": 11}}, "on_switching": {"about": "Each polarity has its own lowest interfaces, so these include any change in their bonding or registry, which a real electrode may not follow. The effective screening length is ε₀ times the barrier's change over the displacement field's, and is negative where that bonding outweighs the imperfect screening.", "the_bottom_electrode": {"electron_barrier_with_the_polarisation_pointing_away_less_towards_it_eV": {"r²SCAN+rVV10": 0.06, "PBEsol": 0.04, "LDA": 0.05, "RPBE": 0.04, "TASK": 0.06, "the_methods_agree_in_sign": "too close to tell", "PBEsol_on_a_finer_k-mesh": 0.04}, "r²SCAN+rVV10_effective_screening_length_A": 0.005}, "the_top_electrode": {"electron_barrier_with_the_polarisation_pointing_away_less_towards_it_eV": {"r²SCAN+rVV10": -0.14, "PBEsol": -0.12, "LDA": -0.13, "RPBE": -0.14, "TASK": -0.18, "the_methods_agree_in_sign": "yes", "PBEsol_on_a_finer_k-mesh": -0.14}, "r²SCAN+rVV10_effective_screening_length_A": -0.011}, "built-in_voltage_as_the_top's_electron_barrier_less_the_bottom's_interpolated_to_no_displacement_field_V": {"r²SCAN+rVV10": 0.02, "PBEsol": 0.01, "LDA": 0.01, "RPBE": 0.01, "TASK": 0.02, "the_methods_agree_in_sign": "too close to tell"}, "mean_of_the_two_electron_barriers_upwards_less_downwards_eV": {"r²SCAN+rVV10": 0.1, "PBEsol": 0.08, "LDA": 0.09, "RPBE": 0.09, "TASK": 0.12, "the_methods_agree_in_sign": "yes"}, "energy_polarised_upwards_less_downwards_J_per_m2": {"r²SCAN+rVV10": -0.14, "PBEsol": -0.14, "LDA": -0.15, "RPBE": -0.11, "the_methods_agree_in_sign": "yes", "PBEsol_on_a_finer_k-mesh": -0.15}, "r²SCAN+rVV10_voltage_on_the_top_electrode_that_would_make_both_equally_stable_to_first_order_V": 0.12}, "what_the_change_does": {"about": "These are against the same capacitor with no change. The changed face was searched afresh, so they include any change in its reconstruction or registry, which can outweigh a small change's own effect. The O goes to O₂ and the F comes from F₂ at 0 K, with no zero-point energy or correction of the molecule's binding.", "without_the_change": "It stays polar, with 98% of the bulk's polarisation across its middle.", "polarised_upwards": {"outcome": "It stays polar, with 100% of the bulk's polarisation across its middle.", "shift_of_the_top's_electron_barrier_eV": {"r²SCAN+rVV10": 0.15, "PBEsol": 0.12, "LDA": 0.13, "RPBE": 0.13, "TASK": 0.18, "the_methods_agree_in_sign": "yes"}, "energy_of_the_change_eV_for_each_atom_replaced": {"r²SCAN+rVV10": 0.1, "PBEsol": 0.28, "LDA": 0.35, "RPBE": 0.15, "the_methods_agree_in_sign": "yes", "PBEsol_on_a_finer_k-mesh": 0.28}}, "polarised_downwards": {"outcome": "It stays polar, with 99% of the bulk's polarisation across its middle.", "shift_of_the_top's_electron_barrier_eV": {"r²SCAN+rVV10": -0.07, "PBEsol": -0.06, "LDA": -0.07, "RPBE": -0.07, "TASK": -0.08, "the_methods_agree_in_sign": "yes"}, "energy_of_the_change_eV_for_each_atom_replaced": {"r²SCAN+rVV10": 0.32, "PBEsol": 0.52, "LDA": 0.59, "RPBE": 0.33, "the_methods_agree_in_sign": "yes", "PBEsol_on_a_finer_k-mesh": 0.52}}}, "polarised_upwards": {"outcome": "It stays polar, with 100% of the bulk's polarisation across its middle.", "between_the_outermost_cation_planes_A": 17.64, "barriers_at_the_bottom_and_top_eV": {"HSE06's edges on r²SCAN+rVV10's line-up": {"for_electrons": [2.01, 2.07], "for_holes": [3.76, 3.7]}, "r²SCAN+rVV10": {"for_electrons": [1.59, 1.64], "for_holes": [3.02, 2.96]}, "PBEsol": {"for_electrons": [1.33, 1.38], "for_holes": [2.71, 2.66]}, "LDA": {"for_electrons": [1.28, 1.33], "for_holes": [2.7, 2.65]}, "RPBE": {"for_electrons": [1.4, 1.46], "for_holes": [2.75, 2.69]}, "TASK": {"for_electrons": [1.9, 1.98], "for_holes": [3.44, 3.36]}, "PBEsol_on_a_finer_k-mesh": {"for_electrons": [1.35, 1.4], "for_holes": [2.68, 2.64]}}, "upward_field_in_the_film_MV_per_cm": {"r²SCAN+rVV10": 0.3, "PBEsol": 0.3, "LDA": 0.3, "RPBE": 0.3, "TASK": 0.4}, "r²SCAN+rVV10_in_the_middle": {"upward_polarisation_of_its_structure_at_no_field_uC_per_cm2": 55.0, "upward_displacement_field_uC_per_cm2": 55.1, "strain_across_the_film_percent": -0.1}, "r²SCAN+rVV10_cation_planes_from_the_bottom": {"height_A": [0.0, 2.5, 5.04, 7.57, 10.09, 12.62, 15.12, 17.64], "cations'_offset_above_their_layer's_anions_A": [null, 0.28, 0.29, 0.29, 0.29, 0.3, 0.29, null], "that_offset_in_the_bulk_A": [0.29, 0.29, 0.29, 0.29, 0.29, 0.29, 0.29, 0.29], "states_at_the_Fermi_level_per_eV_and_cation": [0.092, 0.0051, 0.00026, 2.3e-05, 5.1e-05, 0.00064, 0.0083, 0.2], "cations'_mean_Bader_charge_e": [2.45, 2.67, 2.67, 2.67, 2.67, 2.67, 2.66, 2.2]}, "r²SCAN+rVV10_interfaces": {"bottom": {"outermost_cations_to_the_electrode's_first_plane_A": 2.79, "that_plane's_buckling_A": 0.27, "outermost_non-metals'_heights_beyond_those_cations_A": {"O": [1.14, 1.18, 1.22, 1.35, 1.35, 1.48]}, "contacts_from_the_film_to_the_electrode": [{"pair": "O–Mo", "per_nm2": 18.9, "shortest_and_mean_A": [2.07, 2.18]}, {"pair": "Hf–Mo", "per_nm2": 12.6, "shortest_and_mean_A": [2.94, 3.41]}, {"pair": "Zr–Mo", "per_nm2": 13.9, "shortest_and_mean_A": [2.94, 3.41]}], "Bader_charge_of_the_electrode's_nearer_half_e_per_nm2": 3.09, "outermost_non-metals'_mean_Bader_charges_e": {"O": -1.24}, "search": "PET-MAD relaxed 192 structures, and DFT tried 4. In J/m² over the chosen one they had 0.00, 0.04, 0.14, 0.15 in r²SCAN+rVV10, roughly, and 0.00, 0.05, 0.10, 0.11 on PET-MAD."}, "top": {"outermost_cations_to_the_electrode's_first_plane_A": 2.57, "that_plane's_buckling_A": 0.34, "outermost_non-metals'_heights_beyond_those_cations_A": {"F": [0.17, 0.4, 0.42], "O": [0.21, 0.38, 0.77]}, "contacts_from_the_film_to_the_electrode": [{"pair": "O–Mo", "per_nm2": 5.0, "shortest_and_mean_A": [2.09, 2.18]}, {"pair": "F–Mo", "per_nm2": 3.8, "shortest_and_mean_A": [2.23, 2.31]}, {"pair": "Zr–Mo", "per_nm2": 13.9, "shortest_and_mean_A": [2.76, 3.21]}, {"pair": "Hf–Mo", "per_nm2": 13.9, "shortest_and_mean_A": [2.8, 3.25]}], "Bader_charge_of_the_electrode's_nearer_half_e_per_nm2": -1.1, "outermost_non-metals'_mean_Bader_charges_e": {"F": -0.8, "O": -1.27}, "search": "PET-MAD relaxed 192 structures, and DFT tried 4. In J/m² over the chosen one they had 0.05, 0.00, 0.00, 0.13 in r²SCAN+rVV10, roughly, and -0.00, 0.00, 0.02, 0.02 on PET-MAD."}}, "r²SCAN+rVV10_structure": {"formula": "O93Hf24Zr24F3Mo55", "cell_A": [[5.245, 0.0, 0.0], [0.005, 15.105, 0.0], [1.214, 5.446, 31.67]], "only_these_atoms_are_printed": "those from 0.7 Å inside the outermost cations' planes to 3.7 Å outside", "atoms_x_y_z_A": "Mo 0.67 14.68 -2.94; Mo 3.40 13.15 -2.93; Mo 2.09 6.34 -2.89; Mo 3.87 10.61 -2.85; Mo 4.91 5.02 -2.84; Mo 2.41 3.52 -2.74; Mo 0.97 11.88 -2.73; Mo 1.53 9.32 -2.72; Mo 2.98 0.80 -2.69; Mo 5.16 2.12 -2.67; Mo 4.36 7.66 -2.67; O 1.33 4.97 -1.48; O 4.13 3.71 -1.35; O 3.38 9.18 -1.35; O 0.71 13.46 -1.22; O 3.30 14.32 -1.18; O 0.63 8.33 -1.14; Hf 5.06 14.99 -0.05; Zr 2.44 7.65 -0.03; Zr 2.42 12.71 -0.02; Hf 5.07 10.00 -0.01; Zr 2.58 2.53 0.02; Hf 5.12 5.00 0.09; O 0.79 1.58 0.62; O 3.40 5.98 0.67; O 3.40 11.03 0.69; Hf 0.13 12.65 17.61; Zr 2.71 0.05 17.62; Hf 0.23 2.70 17.63; Hf 0.23 7.76 17.64; Zr 2.75 9.94 17.67; Zr 2.80 4.76 17.70; F 4.81 0.74 17.82; O 2.16 1.99 17.86; O 0.90 10.86 18.02; F 4.25 6.19 18.05; F 3.41 11.90 18.06; O 1.58 6.36 18.41; Mo 2.25 2.27 20.02; Mo 0.82 10.44 20.07; Mo 1.48 7.75 20.15; Mo 1.60 4.99 20.18; Mo 4.53 3.60 20.20; Mo 5.05 0.82 20.22; Mo 3.79 9.07 20.23; Mo 3.27 11.85 20.29; Mo 4.17 6.37 20.32; Mo 2.73 14.56 20.33; Mo 0.38 13.26 20.36"}}, "polarised_downwards": {"outcome": "It stays polar, with 99% of the bulk's polarisation across its middle.", "between_the_outermost_cation_planes_A": 17.64, "barriers_at_the_bottom_and_top_eV": {"HSE06's edges on r²SCAN+rVV10's line-up": {"for_electrons": [1.95, 1.92], "for_holes": [3.82, 3.84]}, "r²SCAN+rVV10": {"for_electrons": [1.53, 1.5], "for_holes": [3.08, 3.11]}, "PBEsol": {"for_electrons": [1.29, 1.26], "for_holes": [2.75, 2.78]}, "LDA": {"for_electrons": [1.24, 1.21], "for_holes": [2.75, 2.79]}, "RPBE": {"for_electrons": [1.36, 1.32], "for_holes": [2.8, 2.84]}, "TASK": {"for_electrons": [1.84, 1.8], "for_holes": [3.5, 3.54]}, "PBEsol_on_a_finer_k-mesh": {"for_electrons": [1.31, 1.26], "for_holes": [2.73, 2.78]}}, "upward_field_in_the_film_MV_per_cm": {"r²SCAN+rVV10": -0.1, "PBEsol": -0.2, "LDA": -0.2, "RPBE": -0.2, "TASK": -0.2}, "r²SCAN+rVV10_in_the_middle": {"upward_polarisation_of_its_structure_at_no_field_uC_per_cm2": -54.3, "upward_displacement_field_uC_per_cm2": -54.4, "strain_across_the_film_percent": -0.1}, "r²SCAN+rVV10_cation_planes_from_the_bottom": {"height_A": [0.0, 2.49, 5.01, 7.54, 10.06, 12.59, 15.13, 17.64], "cations'_offset_above_their_layer's_anions_A": [null, -0.29, -0.29, -0.29, -0.29, -0.29, -0.27, null], "that_offset_in_the_bulk_A": [-0.29, -0.29, -0.29, -0.29, -0.29, -0.29, -0.29, -0.29], "states_at_the_Fermi_level_per_eV_and_cation": [0.18, 0.0084, 0.00068, 5e-05, 3.1e-05, 0.00035, 0.0061, 0.096], "cations'_mean_Bader_charge_e": [2.26, 2.66, 2.67, 2.67, 2.67, 2.67, 2.67, 2.44]}, "r²SCAN+rVV10_interfaces": {"bottom": {"outermost_cations_to_the_electrode's_first_plane_A": 2.57, "that_plane's_buckling_A": 0.32, "outermost_non-metals'_heights_beyond_those_cations_A": {"O": [0.26, 0.36, 0.48, 0.82, 0.85, 1.09]}, "contacts_from_the_film_to_the_electrode": [{"pair": "O–Mo", "per_nm2": 11.4, "shortest_and_mean_A": [2.12, 2.17]}, {"pair": "Hf–Mo", "per_nm2": 13.9, "shortest_and_mean_A": [2.78, 3.27]}, {"pair": "Zr–Mo", "per_nm2": 13.9, "shortest_and_mean_A": [2.79, 3.18]}], "the_film_is_reconstructed_here": "Its atoms under the outermost cations lie up to 0.8 Å from the bulk's sites.", "Bader_charge_of_the_electrode's_nearer_half_e_per_nm2": 0.38, "outermost_non-metals'_mean_Bader_charges_e": {"O": -1.26}, "search": "PET-MAD relaxed 192 structures, and DFT tried 4. In J/m² over the chosen one they had 0.17, 0.00, 0.04, 0.03 in r²SCAN+rVV10, roughly, and -0.03, 0.00, 0.01, 0.01 on PET-MAD."}, "top": {"outermost_cations_to_the_electrode's_first_plane_A": 2.89, "that_plane's_buckling_A": 0.36, "outermost_non-metals'_heights_beyond_those_cations_A": {"F": [1.03, 1.07, 1.11], "O": [1.15, 1.21, 1.35]}, "contacts_from_the_film_to_the_electrode": [{"pair": "O–Mo", "per_nm2": 8.8, "shortest_and_mean_A": [2.11, 2.22]}, {"pair": "F–Mo", "per_nm2": 5.0, "shortest_and_mean_A": [2.18, 2.25]}, {"pair": "Hf–Mo", "per_nm2": 12.6, "shortest_and_mean_A": [3.06, 3.46]}, {"pair": "Zr–Mo", "per_nm2": 12.6, "shortest_and_mean_A": [3.1, 3.43]}], "Bader_charge_of_the_electrode's_nearer_half_e_per_nm2": 1.47, "outermost_non-metals'_mean_Bader_charges_e": {"F": -0.8, "O": -1.26}, "search": "PET-MAD relaxed 192 structures, and DFT tried 4. In J/m² over the chosen one they had 0.07, 0.00, 0.04, 0.11 in r²SCAN+rVV10, roughly, and -0.02, 0.00, 0.01, 0.03 on PET-MAD."}}, "r²SCAN+rVV10_structure": {"formula": "O93Hf24Zr24F3Mo55", "cell_A": [[5.245, 0.0, 0.0], [0.005, 15.105, 0.0], [-1.3, 6.587, 31.754]], "only_these_atoms_are_printed": "those from 0.7 Å inside the outermost cations' planes to 3.7 Å outside", "atoms_x_y_z_A": "Mo 2.87 0.54 -2.72; Mo 0.02 1.93 -2.70; Mo 1.28 8.75 -2.60; Mo 0.95 11.51 -2.59; Mo 1.61 6.06 -2.59; Mo 3.99 7.40 -2.57; Mo 3.87 10.16 -2.57; Mo 2.28 3.27 -2.57; Mo 0.56 14.23 -2.48; Mo 4.61 4.74 -2.47; Mo 3.27 12.81 -2.40; O 4.14 1.06 -1.09; O 3.83 8.76 -0.85; O 3.62 3.61 -0.82; O 1.19 8.90 -0.48; O 0.69 14.27 -0.36; O 3.26 13.13 -0.26; Zr 2.53 10.29 -0.11; Zr 2.51 5.17 -0.10; Hf 5.22 7.41 -0.07; Hf 5.18 12.45 -0.01; Zr 2.58 15.02 0.05; Hf 5.08 2.49 0.23; Hf 0.26 15.01 17.55; Zr 2.89 2.48 17.61; Zr 2.77 7.44 17.63; Hf 0.28 5.04 17.64; Hf 0.15 10.13 17.68; Zr 2.79 12.42 17.73; F 2.19 0.78 18.67; F 4.56 6.59 18.72; F 4.91 1.56 18.75; O 4.51 11.76 18.79; O 1.84 5.90 18.85; O 1.74 10.98 19.00; Mo 0.47 12.77 20.31; Mo 1.91 4.36 20.41; Mo 4.87 3.14 20.45; Mo 3.41 11.11 20.47; Mo 1.64 7.20 20.54; Mo 2.80 14.05 20.56; Mo 1.07 9.75 20.58; Mo 5.14 0.19 20.59; Mo 3.91 8.53 20.59; Mo 2.41 1.73 20.65; Mo 4.33 5.66 20.67"}}, "run_times": ["r²SCAN+rVV10 relaxation of the film's bulk crystal in VASP (12 atoms): 974 s on 32 vCPUs (AMD EPYC).", "r²SCAN+rVV10, PBEsol, LDA, RPBE, TASK band edges of the film's bulk crystal in VASP (12 atoms): 110 s on 32 vCPUs (AMD EPYC).", "HSE06 band edges of the film's bulk crystal in VASP (12 atoms): 2,856 s on 32 vCPUs (AMD EPYC).", "r²SCAN+rVV10 Berry phases and PBEsol optical permittivity of the film's bulk crystal in VASP (12 atoms): 1,084 s on 32 vCPUs (AMD EPYC).", "r²SCAN+rVV10 relaxation of an electrode's bulk crystal in VASP (2 atoms): 164 s on 16 vCPUs (AMD EPYC).", "r²SCAN+rVV10 relaxation and single points of a molecule in VASP, 2 runs (2 atoms): 257 to 313 s each on 16 vCPUs (AMD EPYC).", "search for an interface's structure with the learned potential PET-MAD, 4 runs (127 atoms): 750 to 1,125 s each on 32 vCPUs (AMD EPYC).", "first relaxation of a capacitor with the learned potential PET-MAD, 18 runs (163 to 199 atoms): 14 to 30 s each on 8 vCPUs (AMD EPYC, Intel Xeon).", "r²SCAN+rVV10 relaxation of a capacitor in VASP, with steps from PET-MAD, 18 runs (163 to 199 atoms): 1,521 to 10,304 s each on 32 vCPUs (AMD EPYC, Intel Xeon).", "r²SCAN+rVV10 single point of a capacitor in VASP, with Bader charges by critic2, 3 runs (199 atoms): 2,038 to 2,338 s each on 32 vCPUs (AMD EPYC, Intel Xeon).", "PBEsol, LDA, RPBE single points of a capacitor in VASP, 3 runs (199 atoms): 1,666 to 2,089 s each on 32 vCPUs (AMD EPYC).", "PBEsol single point of a capacitor in VASP, 3 runs (199 atoms): 1,332 to 2,202 s each on 32 vCPUs (AMD EPYC).", "r²SCAN+rVV10 single point of a capacitor with spin in VASP, 3 runs (199 atoms): 3,219 to 4,545 s each on 32 vCPUs (AMD EPYC, Intel Xeon).", "TASK single point of a capacitor in VASP, 3 runs (199 atoms): 1,579 to 3,344 s each on 32 vCPUs (AMD EPYC).", "r²SCAN+rVV10 band edges and Berry phase of a crystal that repeats the film's middle in VASP, 3 runs (12 atoms): 83 to 109 s each on 32 vCPUs (AMD EPYC)."]}